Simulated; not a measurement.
{"formula": "Tb4MgIr", "space_group": "F-43m", "property": "Bader charges", "method": {"name": "r²SCAN, with Bader's analysis of the density", "program": "our DFT code", "known_error": "In our tests on ten compounds of lanthanides with 4f in the core, our DFT code's charge on the lanthanide was 0.03 to 0.08 e higher than VASP's, and no other element's differed by more."}, "notes": ["Sites are numbered by element in the order of the structure's list, and are given only where an element's atoms differ by 0.05 e or more.", "A Bader charge is not an oxidation state: in a salt it's usually smaller, and in an alloy it also counts how the atoms share the space.", "Our own script averages the atoms' charges, and gives any maximum of the density on a bond between two like atoms of a non-metal or metalloid to those atoms.", "Electrons between the atoms, as in an electride, count as an atom's unless the density has a maximum there.", "The values leave out spin–orbit coupling.", "The remaining notes are on the crystal's structure and ground state.", "Tb is calculated as trivalent, with its 4f electrons held in the core, so their moment and levels are left out. Its PAW file is pslibrary's, regenerated with an added f projector that was set by agreement with VASP.", "The ground state's values with spin–orbit coupling are our DFT code's without it, plus the changes that VASP finds in r²SCAN, since our DFT code can't add it with our PAW files that hold 4f electrons in the core."], "caution": "Some of these results are doubtful; see the notes after them.", "values": {"mean_charges_e": {"Tb": 0.82, "Mg": null, "Ir": -2.58}, "charges_of_unlike_sites_e": {"Tb1": 1.15, "Tb2": 0.46, "Tb3": 0.96}, "mean_basin_volumes_Å3": {"Tb": 25.0, "Mg": 26.5, "Ir": 33.8}, "electrons_outside_the_atoms_per_formula_unit": null}, "structure": {"cell": {"a": 13.739}, "sites": [["Tb", "16e", 0.0959, 0.0959, 0.0959], ["Tb", "24f", 0.3124, 0, 0], ["Tb", "24g", 0.5621, 0.25, 0.25], ["Mg", "16e", 0.329, 0.329, 0.329], ["Ir", "16e", 0.8911, 0.8911, 0.8911]], "relaxed_in": "r²SCAN", "starting_structure": "a calculated one from the Materials Project"}, "ground_state": {"method": "r²SCAN", "program": "our DFT code", "energy_above_hull_meV_per_atom": 0, "magnetic_order_without_4f_moments": "none"}, "notes_on_the_results": {"notes": ["The density has maxima away from the nuclei, whose 0.19 electrons per formula unit belong to no atom.", "Some are so faint that a small change of the density could remove them. Mg has −0.52 e with them and about −0.68 without, so its charge is not settled."]}, "run_times": {"this_property": ["Our DFT code, r²SCAN single point with Bader charges (24 atoms, 5×5×5 k-mesh): 97 s on 4 vCPUs (AMD EPYC)."]}}